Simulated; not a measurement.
{"formula": "Rh3Pb2S2", "space_group": "R-3m", "property": "plasma frequency and Fermi velocity", "method": {"name": "r²SCAN", "program": "The DFT code and BoltzTraP2 26.3.1", "known_error": "In our tests on 28 metals, its plasma frequencies missed the measured ones by 13% in the median and were mostly too high, most of all in the magnets Fe and FeSn, at 1.7 and 2.6 times the measured."}, "notes": ["BoltzTraP2 interpolated the bands from 1156 irreducible k-points. The sums over the Fermi surface are at 300 K, without spin–orbit coupling. The plasma frequency is Drude's, unscreened. All electrons are taken to have one mean free path λ, which isn't calculated. Correlations that make electrons heavier are left out."], "structure": {"cell": {"a": 5.746, "c": 13.972}, "sites": [["Rh", "9d", 0.5, 0, 0.5], ["Pb", "3a", 0, 0, 0], ["Pb", "3b", 0, 0, 0.5], ["S", "6c", 0, 0, 0.2824]], "relaxed_in": "r²SCAN", "starting_structure": "a calculated one from the Materials Project"}, "values": {"plasma_frequency_eV": 2.74, "rms_fermi_velocity_1e5_m_per_s": 3.34, "resistivity_times_mean_free_path_1e-16_ohm_m2": 23.0, "lowest_plasma_frequency_eV": 2.59, "highest_plasma_frequency_eV": 2.81, "resistivity_times_mean_free_path_along_best_axis_1e-16_ohm_m2": 21.5, "resistivity_times_mean_free_path_along_worst_axis_1e-16_ohm_m2": 26.9}, "ground_state": {"method": "r²SCAN", "program": "dft", "energy_above_hull_meV_per_atom": 0, "magnetic_order": "none"}, "notes_on_the_results": {"notes": ["The plasma frequency is 2.81 eV in the ab plane and 2.59 along c, with a root mean square of 2.74. On their own k-mesh, these sums have 0.49 states per eV and atom at the Fermi level.", "The resistivity times λ is 21.5 × 10⁻¹⁶ Ω m² in the ab plane and 26.9 along c, with a harmonic mean of 23.0."]}, "run_times": {"this_property": ["r²SCAN single point with band energies, 2 runs (7 atoms, 7×7×7 k-mesh): 11 s (bands at 65 k-points) and 17 s (bands at 189 k-points) on 4 vCPUs (AMD EPYC).", "r²SCAN single point with band energies, 5 runs (7 atoms, 7×7×7 k-mesh): from 8 s to 15 s (both of those: bands at 320 k-points) on 16 vCPUs (AMD EPYC), summing to 58 s.", "BoltzTraP2, band interpolation and Boltzmann transport, 4 runs (7 atoms): from 4 s (4 bands, 65 irreducible k-points) to 11 s (5 bands, 1,156 irreducible k-points) on 4 vCPUs (AMD EPYC), summing to 25 s.", "Together these used 19 vCPU-minutes."]}}